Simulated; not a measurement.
{"formula": "Pd8Si2P", "space_group": "C2/m", "property": "electric field gradients and quadrupole couplings", "method": {"name": "r²SCAN", "program": "dft", "known_error": "In our tests on 74 crystals, 83 quadrupole couplings of various elements lay typically 10% from the measured ones, and within 25% four times in five, though small ones can be far off."}, "notes": ["The gradients are for atoms at rest. Vzz is the tensor's principal value of largest size. A site's number counts its element's sites in the structure's order."], "caution": "Some of these results are doubtful; see the notes after them.", "values": {"sites": {"Pd1": {"Vzz_1e21_V_per_m2": null}, "Pd2": {"Vzz_1e21_V_per_m2": null}, "Pd3": {"Vzz_1e21_V_per_m2": null}, "Pd4": {"Vzz_1e21_V_per_m2": null}, "Si": {"Vzz_1e21_V_per_m2": -1.33, "asymmetry": 0.21}, "P": {"Vzz_1e21_V_per_m2": 0.42, "asymmetry": 0.4, "Vzz_axis": "at 49° to its shortest bond (to Pd)"}}}, "structure": {"cell": {"a": 14.666, "b": 4.023, "c": 5.601, "beta": 107.19}, "sites": [["Pd", "4i", 0.0919, 0, 0.4412], ["Pd", "4i", 0.1646, 0, 0.969], ["Pd", "4i", 0.2914, 0, 0.6836], ["Pd", "4i", 0.4691, 0, 0.2127], ["Si", "4i", 0.3193, 0, 0.2967], ["P", "2a", 0, 0, 0]], "relaxed_in": "r²SCAN", "starting_structure": "a calculated one from the Alexandria database"}, "ground_state": {"method": "r²SCAN", "program": "dft", "energy_above_hull_meV_per_atom": 16, "magnetic_order": "none"}, "notes_on_the_results": {"notes": ["In 10²¹ V/m², Vzz comes out as −4.15 (asymmetry 0.89) at Pd1, +1.89 (asymmetry 0.73) at Pd2, +3.37 (asymmetry 0.34) at Pd3 and +6.12 (asymmetry 0.49) at Pd4. That isn't given as a value, since it's what is left of large parts that cancel, on which our codes have disagreed.", "At P, a coarser mesh of k-points changes the gradient by 24%.", "By Löwdin's projections, P's p orbital along the axis of Vzz holds 1.19 electrons, and the two across it 1.19 each on average. These counts move charge from anions to cations, so they compare only between sites with like neighbours, and to about 0.03 electron. In our tests an imbalance of under 0.2 electron followed the gradient poorly.", "At Si, a coarser mesh of k-points may change the gradient by up to a quarter, or by 0.04 × 10²¹ V/m² where it is small.", "Where the asymmetry is near 1, Vzz's sign and axis say little."]}, "run_times": {"this_property": ["r²SCAN single point with electric field gradients, 2 runs (11 atoms): 13 s (576 k-points) and 24 s (1,296 k-points) on 16 vCPUs (AMD EPYC).", "r²SCAN single point (11 atoms, 576 k-points): 18 s on 16 vCPUs (AMD EPYC).", "Together these used 15 vCPU-minutes."]}}